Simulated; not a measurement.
{"formula": "KCrF4", "space_group": "Cmcm", "property": "refractive index and optical absorption", "method": {"name": "r²SCAN+U by independent particles, moved to HSE06's gap, without excitons, local fields, phonons or spin–orbit coupling", "program": "dft", "known_error": "We have no test on magnets, and in our tests on 54 other crystals with direct gaps over 1.2 eV, it missed the refractive index measured below the gap by 3% on average."}, "notes": ["In a magnet one shift for all transitions is crude, and those within an ion's own shell, which colour many such crystals, are missing.", "The onsets share the error of HSE06's gap. In our tests on 44 magnetic insulators of 3d metals, HSE06 missed the measured gap, mostly an edge of absorption, by 0.7 eV on average, and was usually too wide.", "The remaining notes are on the crystal's structure and ground state.", "In our tests on five chlorides and bromides, the gap in r²SCAN with a U was up to 1.5 eV too narrow. We have tested no fluoride, whose gap may be several eV too narrow.", "r²SCAN+U can choose the wrong magnetic order, or give one to a crystal that really has none."], "structure": {"cell": {"a": 3.867, "b": 12.294, "c": 7.519}, "sites": [["K", "4c", 0, 0.2697, 0.25], ["Cr", "4a", 0, 0, 0], ["F", "4b", 0, 0.5, 0], ["F", "4c", 0, 0.0374, 0.25], ["F", "8f", 0, 0.1496, 0.5494]], "relaxed_in": "r²SCAN+U (U = 1 eV on Cr)", "starting_structure": "a calculated one from the Open Quantum Materials Database"}, "values": {"refractive_index_at_long_wavelengths": 1.47, "electronic_permittivity": 2.15, "refractive_index_at_589_nm": 1.48, "refractive_index_at_589_nm_by_polarisation": {"along a": 1.46, "along b": 1.5, "along c": 1.47}, "birefringence_at_long_wavelengths": 0.037, "birefringence_at_589_nm": 0.038, "abbe_number": 67, "onset_of_direct_absorption_at_1_per_μm_eV": 6.84, "onset_above_band_gap_eV": 1.86, "onset_of_direct_absorption_at_10_per_μm_eV": 6.89, "direct_absorption_at_589_nm_per_μm": 0, "efficiency_of_an_ideal_solar_cell_0.5_μm_thick_by_direct_absorption_percent": 0.0}, "ground_state": {"method": "r²SCAN+U", "program": "dft", "energy_above_hull_meV_per_atom": 0, "magnetic_order": "antiferromagnetic"}, "notes_on_the_results": {"notes": ["Every transition is moved up by 1.82 eV, which makes the least direct gap 4.98 eV, as in HSE06. That is also its band gap.", "The transition across r²SCAN+U's least direct gap is forbidden or nearly so: its Kane energy 2|p|²/m is under 0.01 eV. No transition at that point up to 3.0 eV higher has a mean Kane energy of 1 eV.", "Direct absorption that is under 1 per μm, but can still matter in a thick piece, begins at the least direct gap of 4.98 eV.", "The polarisations' onsets lie close together: their spread, from where one reaches 1 per μm to where all do, is 0.07 eV.", "Up to 12 eV, the mean ε₂, smoothed by 0.1 eV, has 5 peaks, of which the lowest in energy and the most prominent are 0.62 at 7.0 eV, 2.8 at 9.1 eV, 2.7 at 10.2 eV and 2.6 at 10.7 eV."]}, "run_times": {"this_property": ["HSE06 single point with band energies (24 atoms, 20 k-points, bands at 6 k-points, spin-polarised): 42 s on 16 vCPUs (Intel Xeon).", "r²SCAN+U single point with independent-particle optics (24 atoms, 150 k-points, 197 bands, k·p interpolation between the k-points, spin-polarised): 3.3 min on 16 vCPUs (Intel Xeon).", "r²SCAN+U single point with independent-particle optics (24 atoms, 150 k-points, 1 k-point for the optics, 59 empty bands, spin-polarised): 62 s on 16 vCPUs (Intel Xeon).", "Together these used 80 vCPU-minutes."]}}